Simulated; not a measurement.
{"formula": "RbEr2Cu3S5", "space_group": "Cmcm", "property": "lattice thermal conductivity", "of": {"temperature_K": 600}, "method": {"name": "the phonons' Boltzmann equation with three-phonon, four-phonon and isotope scattering, and wave-like tunnelling between branches, on forces from r²SCAN", "program": "Our DFT code, phono3py 4.13 and FourPhonon 1.3, with our own scripts for the force constants", "known_error": "In our tests near 300 K, some in PBEsol, crystals that were too anharmonic for this method or had imaginary modes came out at 0.3 to 4 times the measured value."}, "notes": ["An element's sites are numbered in the order in which the structure lists them.", "Wavevectors q are in the reciprocal axes of the conventional cell.", "Our tests of these vibrations against measurement had no crystal with a partly filled 4f shell in the core.", "The remaining notes are on the crystal's structure and ground state.", "Er is calculated as trivalent, with its 4f electrons held in the core, so their moment and levels are left out. Its PAW file is pslibrary's, regenerated with an added f projector that was set by agreement with VASP.", "r²SCAN puts Cu's and Ag's filled d levels too high, so such a compound's gap is typically 0.6 to 1.1 eV too narrow, and can close."], "caution": "Some of these results are doubtful; see the notes after them.", "structure": {"cell": {"a": 3.912, "b": 13.828, "c": 16.381}, "sites": [["Rb", "4c", 0, 0.0653, 0.25], ["Er", "8f", 0, 0.1929, 0.5933], ["Cu", "4c", 0, 0.3465, 0.25], ["Cu", "8f", 0, 0.4176, 0.5371], ["S", "4c", 0, 0.762, 0.25], ["S", "8f", 0, 0.1676, 0.0687], ["S", "8f", 0, 0.4376, 0.1138]], "relaxed_in": "r²SCAN", "starting_structure": "a measured one from the Crystallography Open Database"}, "values": {"conductivity_W_per_m_K": null}, "ground_state": {"method": "r²SCAN", "program": "our DFT code", "energy_above_hull_meV_per_atom": 0, "magnetic_order_without_4f_moments": "none"}, "notes_on_the_results": {"notes": ["The conductivity isn't settled, since in displacements as large as thermal motion's at 600 K the cubic forces are 30.3% of the harmonic ones, and we trust force constants of the lattice at rest only up to 30%. The fitted force constants give no imaginary phonon.", "Its phonons' widths are on average 28.3% of their frequencies, counting none as over 100%, where we trust this perturbation theory only up to 8%. Without four-phonon scattering, whose calculated rates are unsure once they are so high, the mean width would be 13.5%. The solution itself came to 0.40 W/(m K), as a mean over directions. That and the figures below may be far off, and count as no values. In our tests, crystals that were too anharmonic mostly came out at 0.4 to 0.9 times their measured conductivities, but CuI at 4 times. The force constants were fitted to the forces in 64 randomly displaced supercells, with Born charges found by perturbation theory in our DFT code with r²SCAN.", "By direction, the solution came to 0.47 W/(m K) along a, 0.39 along b and 0.33 along c. These values by direction aren't settled, since the mesh of phonons is too coarse for them.", "The heat capacity is 2.02 MJ/(m³ K). In displacements as large as classical thermal motion's, the cubic forces are 30% of the harmonic ones. The strongest bonds set that figure, which says little of a loosely held atom. Over all the modes, most of which carry little heat, the phonons' widths are on average 28.3% of their frequencies, and would be 13.5% without four-phonon scattering. Four-phonon collisions make 35% of the scattering of those that carry the heat.", "Half of the heat is carried by phonons below 29 cm⁻¹, and nine tenths below 117, in a spectrum that reaches 349 and whose widest gap runs from 138 to 175. Half is carried by free paths of over 17 nm, in modes that hold 0.10% of the heat capacity. Half is carried by phonons that are faster than 2.2 km/s, and half by those that live longer than 5.7 ps. These medians follow whichever modes still carry the heat, so more scattering can raise them.", "By frequency, in steps of 25 cm⁻¹ from zero, the shares of the heat are 42, 29, 7, 6, 7, 1, 0, 0, 1 and 2%, with 4% above 250. By branch, counted from the lowest at each wavevector, the first 6 carry 15, 42, 12, 2, 2 and 1%, and the other 60 together 26%.", "These are the 8 modes with the largest shares of the heat on this mesh of 270 wavevectors, each with its number of equivalent wavevectors, its frequency, speed and lifetime, and their joint share: branch 2 at q = (1/15, 1/3, 0), ×4, 24 cm⁻¹, 2.4 km/s, 14 ps, 10.4%; branch 2 at q = (0, 0, 1/3), ×2, 16 cm⁻¹, 2.2 km/s, 24 ps, 9.1%; branch 3 at q = (0, 1/3, 0), ×2, 34 cm⁻¹, 4.0 km/s, 6.1 ps, 8.7%; branch 2 at q = (0, 1/3, 0), ×2, 20 cm⁻¹, 2.3 km/s, 18 ps, 8.0%; branch 1 at q = (1/15, 0, 0), ×2, 14 cm⁻¹, 2.4 km/s, 23 ps, 7.1%; branch 2 at q = (1/15, 0, 0), ×2, 15 cm⁻¹, 2.6 km/s, 16 ps, 5.9%; branch 2 at q = (2/15, 1/3, 0), ×4, 33 cm⁻¹, 2.0 km/s, 9.3 ps, 3.7%; branch 1 at q = (1/15, 1/3, 1/3), ×8, 27 cm⁻¹, 2.1 km/s, 3.5 ps, 3.6%. The modes nearest Γ also stand for the longer waves that the mesh misses, so their shares, and those of the lowest frequencies, depend on the mesh. The four-phonon rates are sampled at random, so the lifetime and share of a mode that is scattered mostly that way can be far off.", "It would be 59% higher without four-phonon scattering, the same with one isotope of each element, and the same by relaxation times, which treat every collision as resisting the flow. Tunnelling between modes gives 56% of it, or 0.22 W/(m K), which is left out of the shares of the heat above. Our own correction for the longest sound waves, which phono3py's mesh samples poorly, gives 10% of the conductivity. In grains of 100 nm, whose walls scatter every phonon, it is 0.36 W/(m K), or 90% as much. That includes 0.22 W/(m K) of tunnelling, which was calculated again with the walls' scattering added to the modes' widths. Of the heat in those grains, tunnelling aside, half is carried below 34 cm⁻¹ and nine tenths below 127, and the lowest three branches carry 62%. Tunnelling isn't calculated again for the mean values without four-phonon scattering and with one isotope of each element, but is held at 0.22 W/(m K).", "By the fitted force constants, the lowest optical mode at Γ is 32 cm⁻¹, with 42% of its kinetic energy on Cu (23% on Cu1 and 19% on Cu2), 42% on Er and 15% on S; and the lowest mode of the waves that double the cell, at q = (0, 0, 1/2), is 22 cm⁻¹, moving the atoms mostly along b, with 45% of its kinetic energy on Er, 27% on Cu (18% on Cu2) and 20% on S. Under 40 cm⁻¹ the fit can be off by tens of cm⁻¹, and can hide a weak instability. A mode can be low because its atoms are heavy, so these shares needn't show which atom is held most loosely.", "At 600 K its phonons are strongly damped. Heat then also shifts their frequencies, which is left out, and can change the value by a third or more. The 4f levels of Er, which scatter phonons and hold heat in a real crystal, are left out.", "A separate calculation of its harmonic spectrum, by frozen waves, found no imaginary mode at its own wavevectors."]}, "run_times": {"this_property": ["Drawing of randomly displaced supercells: 2 s on 4 vCPUs (Intel Xeon).", "Our DFT code, r²SCAN single point, 19 runs: from 24 s (66 atoms, 4 k-points) to 3.3 min (66 atoms, 16 k-points) on 4 vCPUs, summing to 26 min.", "Our DFT code, r²SCAN single point, 47 runs: from 14 s (66 atoms, 4 k-points) to 1.9 min (110 atoms, 12 k-points) on 16 vCPUs, summing to 26 min.", "Our DFT code, r²SCAN single point, 2 runs: 4 s (88 atoms, 6 k-points) and 4 s (66 atoms, 16 k-points) on one H100 GPU.", "Our DFT code, r²SCAN DFPT permittivity and Born charges with their ground state (22 atoms, 48 k-points, 384-point k-mesh for the field's response in a reduced basis): 13 min on 16 vCPUs (AMD EPYC).", "phono3py and FourPhonon, phonon Boltzmann transport with three-phonon scattering and randomly sampled four-phonon processes, after a fit of force constants to given forces (22 atoms, 270 three-phonon q-points): 4.2 min on 16 vCPUs (AMD EPYC).", "Together these used 13 vCPU-hours and 7 s of an H100."]}}